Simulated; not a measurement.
{"reaction": "HfMe(OMe)3 → HfMe(OMe)2 + OMe", "what": "Loss of OMe from trimethoxo(methyl)hafnium as a radical, in the gas", "ligands": {"Me": "methyl", "OMe": "methoxo"}, "about": "Each species is calculated as one uncharged molecule in vacuum, in its lowest form found, whatever its form in a real solid, liquid or vapour. Molecules are chosen to fill series, and some have never been made.", "series": ["Loss of OMe from MMe(OMe)3 as a radical, in the gas", "Loss of X from HfMeX3 as a radical, in the gas", "Loss of OMe from Hf(OMe)3Z as a radical, in the gas"], "method": {"program": "The DFT code, in Gaussian basis sets, with all electrons and scalar relativity (X2C).", "structures": "Shapes, conformers and spins were searched with the learned potential OrbMol-v2. The lowest few of each spin were then relaxed in PBE0-D3(BJ), which also gave the harmonic vibrations. That used x2c-TZVPPall on C and H, and the energies' basis on other atoms.", "energies": "Single points on those structures, each with a search for lower electronic states, in x2c-TZVPPall (quadruple zeta from K on) with added diffuse functions, and with no counterpoise correction. Open shells are unrestricted, and so is a singlet where that lowers it. Each species has the spin that is lowest in ωB97M-V, which is the main method. ωB97M(2) is a double hybrid. Its second-order term can fail badly for a partly filled d shell, above all in the first row.", "CCSD(T)": "On restricted Hartree–Fock orbitals, in x2c-TZVPPall, plus MP2's change on going to x2c-QZVPPall with added diffuse functions. Hf to Hg instead have cc-pwCVTZ-PP and cc-pwCVQZ-PP, with core potentials. The valence is correlated, with any shells just under it, and the rest is frozen. It isn't extrapolated to a complete basis.", "thermal_terms": "An ideal gas at 1 bar, of rigid rotors with PBE0-D3(BJ)'s unscaled harmonic vibrations. The entropy of modes under about 100 cm⁻¹ is damped by Grimme's formula. Only one conformer counts, so entropies and free energies of floppy molecules are rough. All the methods share these terms, and the spin–orbit shift.", "charges_and_bond_orders": "Intrinsic charges and spin populations come from the DFT code's own form of intrinsic atomic orbitals, and bond orders are Wiberg–Mayer indices in similar orbitals.", "spin_orbit_coupling": "Its shift is that of self-consistent two-component PBE0, in a triple-zeta basis with spin–orbit core potentials on heavy atoms. A light degenerate radical has its first-order lowering instead, and a free F, Cl or Br atom has its hydride's shift plus that lowering (an atom's from the DFT code's built-in PBE atom)."}, "check_against_measurements": "This reaction counts as unchecked, as the check had too few cases like it. On 30 measured transition metals' bond enthalpies (nearly all to F, Cl or methyl, and none of them to Zr or Hf), ωB97M-V is off by a mean of 18 kJ/mol (4.8%), and passes the marks that were set beforehand.", "check_of_the_search": "Of 139 random reactions that were searched again, with 2.5 times the effort and other random starts, 0 of 263 species and 2 of 32 saddles came out over 4 kJ/mol lower. The largest fall in a barrier was 41 kJ/mol (13%). The reaction enthalpies moved by a mean of 0.1 kJ/mol (0.04%). That leaves out 1 whose repeat hadn't ended.", "products_less_reactants": {"enthalpy_at_298_K_kJ_per_mol": {"ωB97M-V": 508.4, "PBE0-D3(BJ)": 488.5, "r²SCAN-D4": 486.8, "ωB97M(2)": 513.8, "CCSD(T)": 524.8}, "agreement": "The 5 values agree on its sign. They span 38 kJ/mol, or 7% of ωB97M-V's.", "its_parts_kJ_per_mol": {"ωB97M-V electronic energy": 523.9, "spin–orbit shift": -1.2, "PBE0-D3(BJ) zero-point energy": -16.0, "heating to 298 K": 1.6}, "PBE0-D3(BJ)_entropy_at_298_K_J_per_mol_K": 184, "ωB97M-V_Gibbs_energy_at_1_bar_kJ_per_mol": {"298 K": 454, "500 K": 414, "700 K": 374}, "D3(BJ)_dispersion's_part_of_PBE0's_value_kJ_per_mol": 7.4}, "the_broken_bond_in_PBE0-D3(BJ)": {"ligand": "OMe", "distances_Å": {"Hf–O": 1.91}, "bond_order": 1.0, "relaxed_force_constant_N_per_m": 410, "ligand's_intrinsic_charge_e": -0.37, "ligand's_Bader_charge_e": -0.66, "electronic_energy_to_part_the_unrelaxed_fragments_kJ_per_mol": 524, "their_relaxation_afterwards_kJ_per_mol": {"the rest": -16, "the ligand": -4}}, "ceilings_on_the_rate": {"method": "A rough ceiling, as no path was searched: the equilibrium constant, times the rate at which the two products would rejoin if every collision of hard spheres 5 Å across did so, and at most kT/h. A barrier to rejoining, a change of spin or the need to line up makes the real rate lower, perhaps by powers of ten. It's the forward rate alone, in the high-pressure limit, so a small molecule at a reactor's pressure can be far slower, and a surface far faster. The rates aren't checked against measurements, and an error of 10 kJ/mol changes one 8-fold at 300 °C. The methods share their entropies, whose error can be tenfold too, and isn't in the spread.", "200 °C": {"log10_of_the_rate_per_s": {"ωB97M-V": -36.4, "PBE0-D3(BJ)": -34.2, "r²SCAN-D4": -34.0, "ωB97M(2)": -37.0, "CCSD(T)": -38.2}, "spread_across_methods_in_powers_of_ten": 4.2, "in_ωB97M-V": {"set_by": "the products' parting", "ΔH_kJ_per_mol": 507, "log10_of_the_prefactor_of_exp(−ΔH/RT)_per_s": 19.6}}, "300 °C": {"log10_of_the_rate_per_s": {"ωB97M-V": -26.6, "PBE0-D3(BJ)": -24.8, "r²SCAN-D4": -24.6, "ωB97M(2)": -27.1, "CCSD(T)": -28.1}, "spread_across_methods_in_powers_of_ten": 3.5, "in_ωB97M-V": {"set_by": "the products' parting", "ΔH_kJ_per_mol": 506, "log10_of_the_prefactor_of_exp(−ΔH/RT)_per_s": 19.6}}, "400 °C": {"log10_of_the_rate_per_s": {"ωB97M-V": -19.7, "PBE0-D3(BJ)": -18.1, "r²SCAN-D4": -18.0, "ωB97M(2)": -20.1, "CCSD(T)": -20.9}, "spread_across_methods_in_powers_of_ten": 2.9, "in_ωB97M-V": {"set_by": "the products' parting", "ΔH_kJ_per_mol": 505, "log10_of_the_prefactor_of_exp(−ΔH/RT)_per_s": 19.5}}}, "species": [{"species": "HfMe(OMe)3", "name": "trimethoxo(methyl)hafnium", "formula": "C4H12HfO3", "spin": "singlet", "starts_relaxed": {"by the learned potential": 32, "by DFT, until clearly higher": 1}, "in_PBE0-D3(BJ)": {"bonds_to_the_centre": [{"ligand": "Me", "count": 1, "distances_Å": {"Hf–C": 2.221}, "bond_order": 0.83, "relaxed_force_constant_N_per_m": 190, "ligand's_intrinsic_charge_e": -0.43}, {"ligand": "OMe", "count": 3, "distances_Å": {"Hf–O": 1.91}, "bond_order": 1.0, "relaxed_force_constant_N_per_m": 410, "ligand's_intrinsic_charge_e": -0.37}], "angles_degrees": {"C–Hf–O": [106], "O–Hf–O": [113]}, "centre's_charge_e": {"intrinsic": 1.54, "Bader": 2.57}, "dipole_moment_D": 1.86, "highest_filled_level_eV": -7.14, "orbital_gap_eV": 6.81, "zero_point_energy_kJ_per_mol": 416.0, "entropy_at_298_K_J_per_mol_K": 512, "strongest_harmonic_infrared_bands_[cm⁻¹,km/mol]": [[482, 116], [1224, 1341], [1270, 143], [3008, 360], [3075, 218]], "atoms_Å": "Hf 0.000 0.000 0.000; C 2.170 -0.459 -0.118; H 2.511 -1.026 0.754; H 2.773 0.455 -0.167; H 2.410 -1.053 -1.007; C -0.504 1.783 2.722; O -0.221 1.029 1.594; H -0.985 2.728 2.450; H 0.416 2.014 3.268; H -1.173 1.240 3.397; C -0.815 1.715 -2.690; O -0.404 0.984 -1.586; H -1.652 1.222 -3.195; H -1.136 2.720 -2.397; H 0.005 1.815 -3.408; C -1.625 -2.861 0.123; O -0.879 -1.694 0.073; H -2.308 -2.853 0.979; H -0.968 -3.731 0.219; H -2.220 -2.983 -0.788"}}, {"species": "HfMe(OMe)2", "name": "dimethoxo(methyl)hafnium", "formula": "C3H9HfO2", "spin": "doublet", "⟨S²⟩_in_ωB97M-V": 0.751, "starts_relaxed": {"by the learned potential": 32, "by DFT, until clearly higher": 1}, "in_PBE0-D3(BJ)": {"bonds_to_the_centre": [{"ligand": "Me", "count": 1, "distances_Å": {"Hf–C": 2.215}, "bond_order": 0.81, "relaxed_force_constant_N_per_m": 180, "ligand's_intrinsic_charge_e": -0.46}, {"ligand": "OMe", "count": 2, "distances_Å": {"Hf–O": 1.904}, "bond_order": 1.05, "relaxed_force_constant_N_per_m": 405, "ligand's_intrinsic_charge_e": -0.36}], "angles_degrees": {"C–Hf–O": [115], "O–Hf–O": [127]}, "centre's_charge_e": {"intrinsic": 1.17, "Bader": 1.97}, "centre's_intrinsic_spin_population": 1.01, "dipole_moment_D": 1.78, "highest_filled_level_eV": -4.54, "orbital_gap_eV": 3.21, "zero_point_energy_kJ_per_mol": 304.5, "entropy_at_298_K_J_per_mol_K": 462, "strongest_harmonic_infrared_bands_[cm⁻¹,km/mol]": [[537, 61], [1216, 675], [1249, 229], [3015, 215], [3085, 126]], "atoms_Å": "Hf 0.000 0.000 0.000; C -1.027 -0.714 1.828; H -0.261 -0.833 2.610; H -1.773 -0.015 2.219; H -1.512 -1.689 1.709; C 0.645 -2.194 -2.358; O 0.395 -1.347 -1.286; H 1.260 -3.040 -2.038; H 1.173 -1.667 -3.159; H -0.292 -2.586 -2.764; C -0.203 3.196 -0.732; O -0.113 1.874 -0.315; H 0.451 3.382 -1.589; H 0.092 3.871 0.077; H -1.229 3.438 -1.023"}}, {"species": "OMe", "name": "methoxyl radical", "formula": "CH3O", "smiles": "C[O]", "spin": "doublet", "⟨S²⟩_in_ωB97M-V": 0.754}], "run_times": ["search over shapes, conformers and spins, with the learned potential OrbMol-v2, 3 runs (5 to 20 atoms): 16 to 99 s each on 4 vCPUs (AMD EPYC).", "PBE0-D3(BJ) relaxations and vibrations, in the DFT code, 2 runs (15 to 20 atoms): 309 to 404 s each on 8 vCPUs (AMD EPYC).", "single points in four functionals, with PBE0's charges and bond orders, in the DFT code, 2 runs (15 to 20 atoms): 124 to 177 s each on 8 vCPUs (AMD EPYC).", "PBE0-D3(BJ) relaxations and vibrations, in the DFT code (5 atoms): 26 s on 4 vCPUs (AMD EPYC).", "single points in four functionals, with PBE0's charges and bond orders, in the DFT code (5 atoms): 17 s on 4 vCPUs (AMD EPYC).", "PBE0 single points without and with spin–orbit coupling, in the DFT code (20 atoms): 16 s on 8 vCPUs (AMD EPYC).", "CCSD(T) in a triple-zeta basis, and MP2 in a quadruple-zeta one, in the DFT code, 2 runs (15 to 20 atoms): 363 to 609 s each on 32 vCPUs (AMD EPYC).", "PBE0 single points without and with spin–orbit coupling, in the DFT code, 2 runs (5 to 15 atoms): 7 to 91 s each on 4 vCPUs (AMD EPYC).", "CCSD(T) in a triple-zeta basis, and MP2 in a quadruple-zeta one, in the DFT code, in which at least one calculation stopped for want of memory (15 atoms): 160 s on 16 vCPUs (AMD EPYC).", "CCSD(T) in a triple-zeta basis, and MP2 in a quadruple-zeta one, in the DFT code (5 atoms): 16 s on 4 vCPUs (AMD EPYC).", "PBE0-D3(BJ) single points of the two unrelaxed fragments, in the DFT code (15 atoms): 15 s on 8 vCPUs (AMD EPYC)."]}